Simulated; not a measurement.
{"series": "Capture at the (+1/0) level of S on a group-IV site, in several hosts", "what_changes": "the host", "about": "These values are gathered from the members' own records, and the series may have further members that aren't given here. A pair of members is compared in the methods that have both. The methods disagree on it if two put it in opposite orders, each by more than any stated margin, and it's otherwise too close to tell if one is within that margin. Signs are counted likewise. A percentage is null where the mean size is within the margin. Agreement between methods doesn't show that they're right.", "quantities": [{"quantity": "the level above the valence band, in eV", "methods_and_checks": ["DFT, in supercells of 120 to 224 sites, with the screened hybrid HSE06, r²SCAN with 1/ε∞ of exact exchange (DD-r²SCAN), the middle-range hybrid HISS and plain r²SCAN. Each has its own band edges and its own curves, along the line between the two charges' minima. A small v is a vacancy. HSE06's levels passed their lab check, missing 55 measured ones, mostly in Si, Ge and GaN, by 0.13 eV on average (10% of the gap), while HISS's and r²SCAN's failed it. HSE06's differences within a host missed by 0.14 eV, nearly their own mean size, its only three in oxides were about 0.4 eV too shallow, and no gate oxide or silicon nitride was checked."], "members": [{"member": "S_Ge in germanium", "note": "Its own record has further notes. In S_Ge(0), S has left its site.", "DD-r²SCAN": 0.42, "HISS": 0.57}, {"member": "S_Si in SiGe, ordered as zinc blende (the real alloy is random)", "HISS": 1.04, "r²SCAN": 0.5}, {"member": "S_Si in silicon", "DD-r²SCAN": 0.86, "HISS": 1.19, "r²SCAN": 0.58}, {"member": "S_C in 4H-SiC", "note": "It lies on the hexagonal site of C.", "DD-r²SCAN": 2.96, "HISS": 3.18, "r²SCAN": 2.36}, {"member": "S_Si in 4H-SiC", "note": "It lies on the quasi-cubic site of Si. Its own record has further notes.", "DD-r²SCAN": 2.4, "HISS": 2.56, "r²SCAN": 1.85}, {"member": "S_C in diamond", "note": "Its own record has further notes.", "DD-r²SCAN": 4.01, "HISS": 4.3, "r²SCAN": 3.29}]}, {"quantity": "the mean of the two charges' relaxation energies, in eV", "methods_and_checks": ["DFT, in supercells of 120 to 224 sites, with the screened hybrid HSE06, r²SCAN with 1/ε∞ of exact exchange (DD-r²SCAN), the middle-range hybrid HISS and plain r²SCAN. Each has its own band edges and its own curves, along the line between the two charges' minima. A small v is a vacancy. These missed their lab check: 20 in HSE06, mostly in GaN, were too large by 0.17 eV on average (53% of their mean), as an offset and not a factor, though changes within a host were good to 28%."], "members": [{"member": "S_Ge in germanium", "note": "Its own record has further notes. In S_Ge(0), S has left its site. HSE06's and DD-r²SCAN's rest on an extended curve."}, {"member": "S_Si in SiGe, ordered as zinc blende (the real alloy is random)", "DD-r²SCAN": 0.03, "HISS": 0.03, "r²SCAN": 0.02}, {"member": "S_Si in silicon", "DD-r²SCAN": 0.02, "HISS": 0.02, "r²SCAN": 0.02}, {"member": "S_C in 4H-SiC", "note": "It lies on the hexagonal site of C.", "DD-r²SCAN": 0.51, "HISS": 0.57}, {"member": "S_Si in 4H-SiC", "note": "It lies on the quasi-cubic site of Si. Its own record has further notes.", "DD-r²SCAN": 0.44, "HISS": 0.49}, {"member": "S_C in diamond", "note": "Its own record has further notes.", "DD-r²SCAN": 0.55, "HISS": 0.63, "r²SCAN": 0.45}]}, {"quantity": "the classical barrier to capturing an electron, in eV, where the level is in the gap and the curves give one under 2.5", "methods_and_checks": ["DFT, in supercells of 120 to 224 sites, with the screened hybrid HSE06, r²SCAN with 1/ε∞ of exact exchange (DD-r²SCAN), the middle-range hybrid HISS and plain r²SCAN. Each has its own band edges and its own curves, along the line between the two charges' minima. A small v is a vacancy. These missed their lab check: half of 16 in HSE06 were 0.12 to 2.3 eV where the measured activation energy is under 0.09, so a high one doesn't show that the real capture is slow."], "members": [{"member": "S_Ge in germanium", "note": "Its own record has further notes. In S_Ge(0), S has left its site. HSE06's is not found, as the level stops moving. In HSE06 the carrier moves to other atoms on the way to the conduction band, and the curves follow it."}, {"member": "S_Si in SiGe, ordered as zinc blende (the real alloy is random)", "note": "HSE06's, DD-r²SCAN's, HISS's and r²SCAN's rest on an extended curve."}, {"member": "S_Si in silicon", "note": "HSE06's, DD-r²SCAN's, HISS's and r²SCAN's rest on an extended curve."}, {"member": "S_C in 4H-SiC", "note": "It lies on the hexagonal site of C. HSE06's, DD-r²SCAN's and HISS's rest on an extended curve.", "DD-r²SCAN": 0.02, "HISS": 0.0, "r²SCAN": 0.0}, {"member": "S_Si in 4H-SiC", "note": "It lies on the quasi-cubic site of Si. Its own record has further notes. DD-r²SCAN's and HISS's rest on an extended curve."}, {"member": "S_C in diamond", "note": "Its own record has further notes. HSE06's is not found, as the level stops moving."}]}, {"quantity": "the classical barrier to capturing a hole, in eV, where the level is in the gap and the curves give one under 2.5", "methods_and_checks": ["DFT, in supercells of 120 to 224 sites, with the screened hybrid HSE06, r²SCAN with 1/ε∞ of exact exchange (DD-r²SCAN), the middle-range hybrid HISS and plain r²SCAN. Each has its own band edges and its own curves, along the line between the two charges' minima. A small v is a vacancy. These missed their lab check: half of 16 in HSE06 were 0.12 to 2.3 eV where the measured activation energy is under 0.09, so a high one doesn't show that the real capture is slow."], "members": [{"member": "S_Ge in germanium", "note": "Its own record has further notes. In S_Ge(0), S has left its site.", "DD-r²SCAN": 0.02, "HISS": 0.0}, {"member": "S_Si in SiGe, ordered as zinc blende (the real alloy is random)", "note": "HSE06's is over 2.5."}, {"member": "S_Si in silicon", "note": "HSE06's is over 2.5."}, {"member": "S_C in 4H-SiC", "note": "It lies on the hexagonal site of C."}, {"member": "S_Si in 4H-SiC", "note": "It lies on the quasi-cubic site of Si. Its own record has further notes."}, {"member": "S_C in diamond", "note": "Its own record has further notes. HSE06's is over 2.5."}]}]}